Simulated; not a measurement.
{"series": "Core levels of the products of the adsorption of MeCHO on hydroxylated amorphous oxides", "what_changes": "the oxide", "about": "These values are gathered from the members' own records, and the series may have further members that aren't given here. A pair of members is compared in the methods that have both. The methods disagree on it if two put it in opposite orders, each by more than any stated margin, and it's otherwise too close to tell if one is within that margin. Signs are counted likewise. A percentage is null where the mean size is within the margin. Agreement between methods doesn't show that they're right.", "quantities": [{"quantity": "O 1s binding energy from the clean face's vacuum level, in eV", "methods_and_checks": ["Plane-wave PAW DFT in VASP 6.6.1, as the difference of total energies with and without a core hole, corrected on a surface for the hole's periodic images. Each functional takes the same structure, which r²SCAN+rVV10 in our DFT code relaxed, mostly from a learned potential's proposal. Each element's binding energies are tied to one measured line, so the functionals' agreement on their size shows little, and it's their changes between members that test them. The runs have a frozen core, and on our test molecules r²SCAN's 2p shifts of Al, Si, P and S were on average 6 to 7% larger than all-electron PySCF's, by up to 0.6 eV, and some metals' were off by as large a share or more. A small shift whose initial- and final-state parts nearly cancel can be off by a larger one. A member with unlike atoms of an element gives the sort that its note names. Unless the quantity names an element, that atom can be of another element from one member to the next, as the one that binds comes first. Outside metals each face has its own zero, its vacuum level, so a change of binding energy between faces includes that of their potentials, and spectra wouldn't show it as it stands. Members can differ in their site and coverage, and their own records have the known errors."], "members": [{"member": "amorphous Al₂O₃ with 7.2 OH per nm²", "note": "1s of O in C2H4O, bonded to C, and to 2 Al of the surface", "r²SCAN": 536.96, "HSE06": 536.93, "PBEsol": 537.02}, {"member": "amorphous SiO₂ with 4.1 OH per nm²", "note": "1s of O in C2H4O, bonded to C, and to Si of the surface; its sort is unchecked against measurements", "r²SCAN": 538.38, "HSE06": 538.38, "PBEsol": 538.43}], "agreement": {"margin": 0.1, "all methods": {"on_each_member's_sign": {"agree": 2, "disagree": 0}, "on_each_pair's_order": {"agree": 1, "disagree": 0}}, "HSE06 against r²SCAN": {"on_each_member's_sign": {"agree": 2, "disagree": 0}, "on_each_pair's_order": {"agree": 1, "disagree": 0}, "mean_difference": -0.015, "mean_absolute_difference_as_percent_of_the_mean_size": 0.0, "mean_absolute_difference_in_changes_between_members_as_percent_of_their_mean_size": 2.1}, "PBEsol against r²SCAN": {"on_each_member's_sign": {"agree": 2, "disagree": 0}, "on_each_pair's_order": {"agree": 1, "disagree": 0}, "mean_difference": 0.055, "mean_absolute_difference_as_percent_of_the_mean_size": 0.0, "mean_absolute_difference_in_changes_between_members_as_percent_of_their_mean_size": 0.7}}}, {"quantity": "shift from free MeCHO's O bonded to C, in eV", "methods_and_checks": ["Plane-wave PAW DFT in VASP 6.6.1, as the difference of total energies with and without a core hole, corrected on a surface for the hole's periodic images. Each functional takes the same structure, which r²SCAN+rVV10 in our DFT code relaxed, mostly from a learned potential's proposal. Each element's binding energies are tied to one measured line, so the functionals' agreement on their size shows little, and it's their changes between members that test them. The runs have a frozen core, and on our test molecules r²SCAN's 2p shifts of Al, Si, P and S were on average 6 to 7% larger than all-electron PySCF's, by up to 0.6 eV, and some metals' were off by as large a share or more. A small shift whose initial- and final-state parts nearly cancel can be off by a larger one. A member with unlike atoms of an element gives the sort that its note names. Unless the quantity names an element, that atom can be of another element from one member to the next, as the one that binds comes first. Outside metals each face has its own zero, its vacuum level, so a change of binding energy between faces includes that of their potentials, and spectra wouldn't show it as it stands. Members can differ in their site and coverage, and their own records have the known errors."], "members": [{"member": "amorphous Al₂O₃ with 7.2 OH per nm²", "note": "1s of O in C2H4O, bonded to C, and to 2 Al of the surface; counted from free MeCHO's O bonded to C", "r²SCAN": -1.5, "HSE06": -1.52, "PBEsol": -1.54}, {"member": "amorphous SiO₂ with 4.1 OH per nm²", "note": "1s of O in C2H4O, bonded to C, and to Si of the surface; counted from free MeCHO's O bonded to C; its sort is unchecked against measurements", "r²SCAN": -0.08, "HSE06": -0.08, "PBEsol": -0.14}], "agreement": {"margin": 0.1, "all methods": {"on_each_member's_sign": {"agree": 1, "disagree": 0, "too_close_to_tell": 1}, "on_each_pair's_order": {"agree": 1, "disagree": 0}}, "HSE06 against r²SCAN": {"on_each_member's_sign": {"agree": 1, "disagree": 0, "too_close_to_tell": 1}, "on_each_pair's_order": {"agree": 1, "disagree": 0}, "mean_difference": -0.01, "mean_absolute_difference_as_percent_of_the_mean_size": 1.3, "mean_absolute_difference_in_changes_between_members_as_percent_of_their_mean_size": 1.4}, "PBEsol against r²SCAN": {"on_each_member's_sign": {"agree": 1, "disagree": 0, "too_close_to_tell": 1}, "on_each_pair's_order": {"agree": 1, "disagree": 0}, "mean_difference": -0.05, "mean_absolute_difference_as_percent_of_the_mean_size": 6.3, "mean_absolute_difference_in_changes_between_members_as_percent_of_their_mean_size": 1.4}}}, {"quantity": "C 1s binding energy from the clean face's vacuum level, in eV", "methods_and_checks": ["Plane-wave PAW DFT in VASP 6.6.1, as the difference of total energies with and without a core hole, corrected on a surface for the hole's periodic images. Each functional takes the same structure, which r²SCAN+rVV10 in our DFT code relaxed, mostly from a learned potential's proposal. Each element's binding energies are tied to one measured line, so the functionals' agreement on their size shows little, and it's their changes between members that test them. The runs have a frozen core, and on our test molecules r²SCAN's 2p shifts of Al, Si, P and S were on average 6 to 7% larger than all-electron PySCF's, by up to 0.6 eV, and some metals' were off by as large a share or more. A small shift whose initial- and final-state parts nearly cancel can be off by a larger one. A member with unlike atoms of an element gives the sort that its note names. Unless the quantity names an element, that atom can be of another element from one member to the next, as the one that binds comes first. Outside metals each face has its own zero, its vacuum level, so a change of binding energy between faces includes that of their potentials, and spectra wouldn't show it as it stands. Members can differ in their site and coverage, and their own records have the known errors."], "members": [{"member": "amorphous Al₂O₃ with 7.2 OH per nm²", "note": "1s of C in C2H4O, bonded to H, O and C, and to O of the surface", "r²SCAN": 292.73, "HSE06": 292.8, "PBEsol": 292.66}, {"member": "amorphous SiO₂ with 4.1 OH per nm²", "note": "1s of C in C2H4O, bonded to H, O and C, and to O of the surface; its sort is unchecked against measurements", "r²SCAN": 294.12, "HSE06": 294.22, "PBEsol": 294.01}], "agreement": {"margin": 0.1, "all methods": {"on_each_member's_sign": {"agree": 2, "disagree": 0}, "on_each_pair's_order": {"agree": 1, "disagree": 0}}, "HSE06 against r²SCAN": {"on_each_member's_sign": {"agree": 2, "disagree": 0}, "on_each_pair's_order": {"agree": 1, "disagree": 0}, "mean_difference": 0.085, "mean_absolute_difference_as_percent_of_the_mean_size": 0.0, "mean_absolute_difference_in_changes_between_members_as_percent_of_their_mean_size": 2.2}, "PBEsol against r²SCAN": {"on_each_member's_sign": {"agree": 2, "disagree": 0}, "on_each_pair's_order": {"agree": 1, "disagree": 0}, "mean_difference": -0.09, "mean_absolute_difference_as_percent_of_the_mean_size": 0.0, "mean_absolute_difference_in_changes_between_members_as_percent_of_their_mean_size": 2.9}}}, {"quantity": "shift from free MeCHO's C bonded to H, O and C, in eV", "methods_and_checks": ["Plane-wave PAW DFT in VASP 6.6.1, as the difference of total energies with and without a core hole, corrected on a surface for the hole's periodic images. Each functional takes the same structure, which r²SCAN+rVV10 in our DFT code relaxed, mostly from a learned potential's proposal. Each element's binding energies are tied to one measured line, so the functionals' agreement on their size shows little, and it's their changes between members that test them. The runs have a frozen core, and on our test molecules r²SCAN's 2p shifts of Al, Si, P and S were on average 6 to 7% larger than all-electron PySCF's, by up to 0.6 eV, and some metals' were off by as large a share or more. A small shift whose initial- and final-state parts nearly cancel can be off by a larger one. A member with unlike atoms of an element gives the sort that its note names. Unless the quantity names an element, that atom can be of another element from one member to the next, as the one that binds comes first. Outside metals each face has its own zero, its vacuum level, so a change of binding energy between faces includes that of their potentials, and spectra wouldn't show it as it stands. Members can differ in their site and coverage, and their own records have the known errors."], "members": [{"member": "amorphous Al₂O₃ with 7.2 OH per nm²", "note": "1s of C in C2H4O, bonded to H, O and C, and to O of the surface; counted from free MeCHO's C bonded to H, O and C", "r²SCAN": -1.34, "HSE06": -1.36, "PBEsol": -1.36}, {"member": "amorphous SiO₂ with 4.1 OH per nm²", "note": "1s of C in C2H4O, bonded to H, O and C, and to O of the surface; counted from free MeCHO's C bonded to H, O and C; its sort is unchecked against measurements", "r²SCAN": 0.05, "HSE06": 0.06, "PBEsol": -0.01}], "agreement": {"margin": 0.1, "all methods": {"on_each_member's_sign": {"agree": 1, "disagree": 0, "too_close_to_tell": 1}, "on_each_pair's_order": {"agree": 1, "disagree": 0}}, "HSE06 against r²SCAN": {"on_each_member's_sign": {"agree": 1, "disagree": 0, "too_close_to_tell": 1}, "on_each_pair's_order": {"agree": 1, "disagree": 0}, "mean_difference": -0.005, "mean_absolute_difference_as_percent_of_the_mean_size": 2.2, "mean_absolute_difference_in_changes_between_members_as_percent_of_their_mean_size": 2.2}, "PBEsol against r²SCAN": {"on_each_member's_sign": {"agree": 1, "disagree": 0, "too_close_to_tell": 1}, "on_each_pair's_order": {"agree": 1, "disagree": 0}, "mean_difference": -0.04, "mean_absolute_difference_as_percent_of_the_mean_size": 5.8, "mean_absolute_difference_in_changes_between_members_as_percent_of_their_mean_size": 2.9}}}, {"quantity": "shift from free MeCHO's C bonded to 3 H and C, in eV", "methods_and_checks": ["Plane-wave PAW DFT in VASP 6.6.1, as the difference of total energies with and without a core hole, corrected on a surface for the hole's periodic images. Each functional takes the same structure, which r²SCAN+rVV10 in our DFT code relaxed, mostly from a learned potential's proposal. Each element's binding energies are tied to one measured line, so the functionals' agreement on their size shows little, and it's their changes between members that test them. The runs have a frozen core, and on our test molecules r²SCAN's 2p shifts of Al, Si, P and S were on average 6 to 7% larger than all-electron PySCF's, by up to 0.6 eV, and some metals' were off by as large a share or more. A small shift whose initial- and final-state parts nearly cancel can be off by a larger one. A member with unlike atoms of an element gives the sort that its note names. Unless the quantity names an element, that atom can be of another element from one member to the next, as the one that binds comes first. Outside metals each face has its own zero, its vacuum level, so a change of binding energy between faces includes that of their potentials, and spectra wouldn't show it as it stands. Members can differ in their site and coverage, and their own records have the known errors."], "members": [{"member": "amorphous Al₂O₃ with 7.2 OH per nm²", "note": "1s of C in C2H4O, bonded to 3 H and C; counted from free MeCHO's C bonded to 3 H and C", "r²SCAN": -1.64, "HSE06": -1.65, "PBEsol": -1.69}, {"member": "amorphous SiO₂ with 4.1 OH per nm²", "note": "1s of C in C2H4O, bonded to 3 H and C; counted from free MeCHO's C bonded to 3 H and C; its sort is unchecked against measurements", "r²SCAN": -1.01, "HSE06": -1.01, "PBEsol": -1.05}], "agreement": {"margin": 0.1, "all methods": {"on_each_member's_sign": {"agree": 2, "disagree": 0}, "on_each_pair's_order": {"agree": 1, "disagree": 0}}, "HSE06 against r²SCAN": {"on_each_member's_sign": {"agree": 2, "disagree": 0}, "on_each_pair's_order": {"agree": 1, "disagree": 0}, "mean_difference": -0.005, "mean_absolute_difference_as_percent_of_the_mean_size": 0.4, "mean_absolute_difference_in_changes_between_members_as_percent_of_their_mean_size": 1.6}, "PBEsol against r²SCAN": {"on_each_member's_sign": {"agree": 2, "disagree": 0}, "on_each_pair's_order": {"agree": 1, "disagree": 0}, "mean_difference": -0.045, "mean_absolute_difference_as_percent_of_the_mean_size": 3.4, "mean_absolute_difference_in_changes_between_members_as_percent_of_their_mean_size": 1.6}}}, {"quantity": "shift from the substrate's own line, of a surface atom that the species has changed, in eV", "methods_and_checks": ["Plane-wave PAW DFT in VASP 6.6.1, as the difference of total energies with and without a core hole, corrected on a surface for the hole's periodic images. Each functional takes the same structure, which r²SCAN+rVV10 in our DFT code relaxed, mostly from a learned potential's proposal. Each element's binding energies are tied to one measured line, so the functionals' agreement on their size shows little, and it's their changes between members that test them. The runs have a frozen core, and on our test molecules r²SCAN's 2p shifts of Al, Si, P and S were on average 6 to 7% larger than all-electron PySCF's, by up to 0.6 eV, and some metals' were off by as large a share or more. A small shift whose initial- and final-state parts nearly cancel can be off by a larger one. A member with unlike atoms of an element gives the sort that its note names. Unless the quantity names an element, that atom can be of another element from one member to the next, as the one that binds comes first. Outside metals each face has its own zero, its vacuum level, so a change of binding energy between faces includes that of their potentials, and spectra wouldn't show it as it stands. Members can differ in their site and coverage, and their own records have the known errors."], "members": [{"member": "amorphous Al₂O₃ with 7.2 OH per nm²", "note": "2p3/2 of surface Al bonded to 4 O, and to O of the species", "r²SCAN": 0.52, "HSE06": 0.54, "PBEsol": 0.53}, {"member": "amorphous SiO₂ with 4.1 OH per nm²", "note": "1s of surface O bonded to Si, and to C of the species; its sort is unchecked against measurements", "r²SCAN": -0.04, "HSE06": -0.02, "PBEsol": 0.02}], "agreement": {"margin": 0.1, "all methods": {"on_each_member's_sign": {"agree": 1, "disagree": 0, "too_close_to_tell": 1}, "on_each_pair's_order": {"agree": 1, "disagree": 0}}, "HSE06 against r²SCAN": {"on_each_member's_sign": {"agree": 1, "disagree": 0, "too_close_to_tell": 1}, "on_each_pair's_order": {"agree": 1, "disagree": 0}, "mean_difference": 0.02, "mean_absolute_difference_as_percent_of_the_mean_size": 7.1, "mean_absolute_difference_in_changes_between_members_as_percent_of_their_mean_size": 0.0}, "PBEsol against r²SCAN": {"on_each_member's_sign": {"agree": 1, "disagree": 0, "too_close_to_tell": 1}, "on_each_pair's_order": {"agree": 1, "disagree": 0}, "mean_difference": 0.035, "mean_absolute_difference_as_percent_of_the_mean_size": 12.5, "mean_absolute_difference_in_changes_between_members_as_percent_of_their_mean_size": 8.9}}}]}